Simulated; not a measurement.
{"formula": "Sr3GeO5", "space_group": "P4/ncc", "property": "point defect", "of": {"defect": "Ge vacancy"}, "method": {"name": "r²SCAN supercell at one k-point, searched from several starting structures in PBEsol, corrected for its size, and set against HSE06's band edges", "program": "VASP 6.6.1, with our DFT code for the band edges and the permittivity, and pydefect 0.10.1 for the correction"}, "notes": ["Charges from +2 to −4 were calculated, in a supercell of 72 atoms whose images lie 10.0 Å apart. There, at one mean-value k-point, away from Γ, VASP relaxed 44 defect structures with PBEsol, and then, with r²SCAN, the best at each charge that the defect held. A relaxation stops, often at its first step in the second functional, once it is predicted to gain under 4 meV more in the first or 8 meV in the second, and that gain is counted. One that runs out of steps may have up to 50 meV left. The size correction (after Kumagai and Oba) uses a static permittivity of 11.0 to 14.0 by axis.", "The remaining notes are on the crystal's structure and ground state.", "The gap in r²SCAN is typically 20 to 30% too narrow, by our tests."], "caution": "Some of these results are doubtful; see the notes after them.", "values": {"host_band_gap_eV": 4.62, "stable_charges": [2, 1, 0, -1, -2, -3, -4], "transition_levels": [{"charges": "+2/+1", "above_valence_band_eV": 0.6, "below_conduction_band_eV": 4.03}, {"charges": "+1/0", "above_valence_band_eV": 0.85, "below_conduction_band_eV": 3.77}, {"charges": "0/-1", "above_valence_band_eV": 1.9, "below_conduction_band_eV": 2.72}, {"charges": "-1/-2", "above_valence_band_eV": 1.92, "below_conduction_band_eV": 2.71}, {"charges": "-2/-3", "above_valence_band_eV": 2.41, "below_conduction_band_eV": 2.21}, {"charges": "-3/-4", "above_valence_band_eV": 2.57, "below_conduction_band_eV": 2.05}], "formation_energy_with_fermi_level_at_valence_band_top_eV": {"+2": 2.19, "+1": 2.78, "0": 3.64, "-1": 5.54, "-2": 7.46, "-3": 9.87, "-4": 12.45}, "formation_energy_with_fermi_level_in_mid_gap_eV": 2.83, "growth_for_these_energies": {"favours_the_defect": "most", "chemical_potentials_from_elements_at_0_K_eV": {"Ge": -5.12}, "in_equilibrium_with": ["the phases into which the crystal would decompose, in its place", "O₂ gas at 1000 K and 1 bar", "solid SrO from the Materials Project", "solid Sr₂GeO₄ from the Materials Project"]}, "opposite_growth": {"chemical_potentials_from_elements_at_0_K_eV": {"Ge": 0.0}, "in_equilibrium_with": ["the phases into which the crystal would decompose, in its place", "elemental Ge"], "adds_to_formation_energy_eV": 5.12}, "unpaired_electrons": {"+2": 2, "+1": 1, "0": 0, "-1": 1, "-2": 0, "-3": 1, "-4": 0}, "capture_of_a_carrier": {"charge_before": -3, "captures": "hole", "zero_phonon_line_eV": 2.41, "relaxation_energy_eV": 1.74, "mean_phonon_energy_meV": 12, "huang_rhys_factor": 145.6, "classical_barrier_to_nonradiative_capture_eV": 0.06, "emission_peak_if_radiative_eV": null, "emission_width_at_300_K_eV": null}}, "structure": {"origin_choice": 2, "cell": {"a": 7.073, "c": 11.117}, "sites": [["Sr", "4c", 0.25, 0.25, -0.0114], ["Sr", "8f", 0.0559, 0.9441, 0.25], ["Ge", "4b", 0.75, 0.25, 0], ["O", "4c", 0.25, 0.25, 0.2079], ["O", "16g", 0.163, 0.5755, 0.4023]], "relaxed_in": "r²SCAN", "starting_structure": "a calculated one from the Materials Project"}, "ground_state": {"method": "r²SCAN", "program": "our DFT code", "energy_above_hull_meV_per_atom": 6, "magnetic_order": "none"}, "notes_on_the_results": {"notes": ["Aligned by the mean electrostatic potential, HSE06's valence-band top lies 0.75 eV below r²SCAN's, and its conduction-band bottom 0.21 eV above r²SCAN's, whose gap is 3.67 eV with the supercell's settings. Unless it is said below, a deep level stays put while those edges move, so its depth changes by that edge's shift.", "At a charge of −4, its 4 nearest O (at first 1.76 Å away) move about 0.25 Å outwards. At a charge of −3, with one unpaired electron and 92% of the atoms' spin on two O, its 4 nearest O (at first 1.76 Å away) move about 0.15 Å outwards. At a charge of −2, its 4 nearest O (at first 1.76 Å away) move by up to 0.2 Å outwards and 0.1 Å inwards, and two O have formed a bond of 1.52 Å. At a charge of −1, with one unpaired electron and 92% of the atoms' spin on two O, its 4 nearest O (at first 1.76 Å away) move about 0.05 Å inwards, and two O have formed a bond of 1.53 Å. At a charge of 0, its 4 nearest O (at first 1.76 Å away) move about 0.15 Å inwards, and 4 atoms have between them formed 2 O–O bonds of 1.52 Å.", "These energies put the crystal 6 meV per atom above its competing phases of other formulas, which is within the functional's error, so it is taken as level with them, which narrows the chemical potentials' range or fixes them.", "At a charge of −3 the defect can capture a hole from the valence-band top, which frees 2.41 eV. The atoms then move, by 6.1 amu^½ Å in mass-weighted distance, and give 1.74 eV to phonons, so the emission peaks at 0.67 eV. Of that relaxation, 0.40 eV is the correction for the cell's size, mostly for the ions' polarisation beyond it. The motion and its forces are only those within the cell. By the forces that set off that motion, the phonons' mean energy is 12 meV, and so the Huang–Rhys factor is 146. That makes the band 0.34 eV wide at half its height in the cold, and 0.71 eV at 300 K. The two states' parabolas cross 0.06 eV up, which is the classical barrier to capture without light. Any error in HSE06's gap passes into these energies. Stiff modes rule the phonons' mean energy, so the Huang–Rhys factor is a lower bound. By these energies so much of what the capture frees goes to phonons that it would hardly give light, so its peak and width are only for information. The hole is taken from its band's edge, though by this method it first traps itself in this crystal, by 0.84 eV, which would lower the zero-phonon line by as much. In our tests in GaN, this method's emission peaks were 0.15 to 0.9 eV too low.", "At a charge of −1 at least one starting structure didn't settle, or rearranged the whole cell, and is left out. At a charge of −2 or above, the vacancy's holes can bond the anions around it in many ways. So further starting structures brought those anions together, or moved one towards the empty site. The most promising new structures, if any, were also relaxed in r²SCAN, and count where it finds them clearly lower. A still lower one isn't ruled out.", "O₂ is taken as no richer than at 1000 K and 1 bar, and all else is at 0 K. With the Fermi level less than 1.51 eV below the conduction-band bottom its energy is below zero, so it would form until it had pushed the Fermi level back.", "The size correction reaches 2.6 eV, so the energy at a charge of −3 and −4 is less sure. The level (+2/+1) lies inside r²SCAN's own valence band, and would leave the gap if it moved with that edge to HSE06's. By this method, the last hole at a charge of +2 and +1 is bound hardly more deeply, if at all, than one that traps itself in the perfect crystal, which gains 0.84 eV with its self-interaction avoided. So it may belong or pass to the host, and those charges may not be stable. The charges −1 and −3 are stable by 0.08 eV at most, which is within this method's error, so they may not all be stable. Its structure at a charge of +2 and +1 isn't described here, and may differ by bonds that are broken or made. HSE06 often makes so wide a gap too narrow, by a few tenths of an eV or, in the widest, by over 2 eV, so levels may lie further from one edge or both than is given, and one just inside the true gap may be missed. The edges' error also passes into the formation energies of charged states, and of those with a shallow or localised carrier.", "The remaining notes are on the crystal's structure and ground state.", "The crystal's relaxation moved far from the starting structure."], "on_the_method": {"known_error": "This sort of defect wasn't checked systematically, but donors' levels deeper than 0.1 eV were 0.4 eV from measured ones on average, and anion vacancies' 0.6 eV; formation energies were 0.5 eV off for Schottky and Frenkel pairs, nearly all in halides, and a like calculation of neutral oxygen vacancies was 0.8 eV off."}}, "run_times": {"this_property": ["Our DFT code, r²SCAN single point (36 atoms, 16 k-points): 11 s on 4 vCPUs (AMD EPYC).", "Our DFT code, HSE06 single point with band energies (36 atoms, 18 k-points, bands at 1 k-point): 2.1 min on 16 vCPUs (AMD EPYC).", "Our DFT code, r²SCAN single point with band energies (36 atoms, 32 k-points, bands at 4 k-points): 17 s on 4 vCPUs (AMD EPYC).", "Our DFT code, r²SCAN DFPT Γ-point phonons, permittivity and Born charges with their ground state (36 atoms, 16 k-points, further k-points of its own for the field's response): 82 s on 16 vCPUs (AMD EPYC).", "pydefect, finite-size charge corrections, 41 runs: 2 to 4 s each on 4 vCPUs, summing to 99 s.", "Its runs, timed or not, include those on the perfect crystal, and any on an element, but not those behind its hull of competing phases."]}}